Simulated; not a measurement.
{"formula": "Ba3Lu2O7", "space_group": "I4/mmm", "property": "magnetic ground state among collinear orders", "method": {"name": "r²SCAN", "program": "dft", "known_error": "On oxides and halides that come out as metals without a U in our tests, it told rightly whether a magnet has a net moment or is an antiferromagnet in 25 of 44, and gave moments to 32 of 38 that have no magnetic order. Its competing phases and elements may have used one too. Put on one zero, their energies agreed within 0.13 meV per atom in nine of ten, but about one magnetic run in fifty ended in another state."}, "notes": ["The moments are spins alone, and a site's is that within a sphere whose radius is about 0.4 of its atom's shortest bond.", "A label such as O1 counts that element's sites, in the structure's order.", "Without a U, r²SCAN can turn an insulating oxide or halide with moments into a metal.", "r²SCAN can give a metal moments that are too large, or that the real one lacks, and can choose the wrong order."], "caution": "Some of these results are doubtful; see the notes after them.", "values": {"magnetic_order": "ferromagnetic", "kind_of_order_is_decided_in_this_method": false, "net_moment_μB_per_formula_unit": 1.99, "magnetisation_T": 0.12, "site_moments_μB": {"Lu": 0.16, "O1": 0.3, "O2": 0.27, "O3": 0.21}, "spin_polarisation_at_fermi_level_percent": -90, "list_of_orders": [{"order": "parallel spins", "energy_meV_per_magnetic_atom": 0}, {"order": "spins opposed in all of the O2–O2 pairs at 3.81 Å, none of the O3–O3 pairs at 4.26 Å, none of the Lu–Lu pairs at 4.28 Å and none of the O1–O1 pairs at 4.28 Å", "energy_meV_per_magnetic_atom": 2.5}, {"order": "spins opposed in half of the O2–O2 pairs at 3.81 Å and all of the O1–O1 pairs at 4.28 Å (0.1 μB on Lu and 0.2 μB on only 3/7 of the O)", "energy_meV_per_magnetic_atom": 12.8}]}, "structure": {"cell": {"a": 4.283, "c": 21.842}, "sites": [["Ba", "2a", 0, 0, 0], ["Ba", "4e", 0, 0, 0.1843], ["Lu", "4e", 0, 0, 0.4019], ["O", "2b", 0, 0, 0.5], ["O", "4e", 0, 0, 0.3031], ["O", "8g", 0, 0.5, 0.0976]], "relaxed_in": "r²SCAN", "starting_structure": "a calculated one from the Alexandria database"}, "ground_state": {"method": "r²SCAN", "program": "dft", "energy_above_hull_meV_per_atom": 71}, "notes_on_the_results": {"notes": ["By their coarse meshes of k-points, the list's energies can be several meV off.", "The polarisation is averaged over about 0.1 eV, and is negative since it favours the minority spin.", "The magnetic order is undecided, since the lowest states are too close to rank with confidence. One of them has opposed spins and no net moment, and the values are for another. The pairs that O bridges at over 140° are Lu–O–Lu at 4.28 Å (179 to 180°).", "This is the lowest state found from 13 collinear starts. The list's distances and energies, per Lu, are from rougher runs with fewer k-points, on the structure relaxed from parallel spins. With the full k-points, and relaxed only where that promised a gain, the best other state lies 2.7 meV per Lu higher. The list leaves out further states, from +12.9 up.", "Its largest moments lie on anions, and r²SCAN could have missed a gap that needs a distortion, or an order of the orbitals or charges.", "The majority spin has a gap of 4.41 eV, with the Fermi level within 0.05 eV of its lower edge."]}}